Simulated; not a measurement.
{"formula": "LaNiCuGa5", "space_group": "Imm2", "property": "orbital make-up of the electronic states", "method": {"name": "r²SCAN, with Löwdin's projections of the states", "program": "our DFT code", "known_error": "In our tests on 61 crystals, our DFT code and VASP agreed within 0.05 eV on a centre and 1 point on a share nine times in ten, but another choice of orbitals often changes a share by 10 to 60% of itself, and typically moves a centre by 0.1 eV, or by 0.3 for an early metal's d and 0.7 for a metal's p."}, "notes": ["Our DFT code projects the states on free atoms' orbitals, made orthogonal by Löwdin's method, and our own script averages over energy, so counts and shares are approximate.", "A shell's centre is the mean energy of the middle 80% of its filled states, over all its element's atoms, and its marks are the means around their 10% and 90% points. Its count includes its share of the bonds, so a formally empty shell has one too.", "Energies are from the Fermi level, and states are counted down to −12 eV, or −17 for La 5d, Ga 4s and Ga 4p. A shell may have gaps between its marks, so its centre is a mean and needn't be a level. Weight in a distant band can pull a mark far out, and the centre too.", "Densities of states are of both spins, and are converged to about 5%, except beside narrow peaks and in dips. Those at the Fermi level are averaged over about 0.1 eV, so beside a steep edge they take in its tail.", "The rest of the states lies in shells that aren't named, such as most elements' outer s, or in no orbital, as between the atoms. Most metals' empty p shells aren't projected on, so their neighbours' counts and shares take in part of that weight.", "The d shell of La is wide enough to take in part of the neighbours' states, so its weight in the filled states and at the Fermi level can be too high.", "The f shell of La is empty in the free atom, so its count is mixed in from other states, and its weight in the filled states and at the Fermi level depends much on the projection."], "values": {"filled_shells": {"La 5d": {"electrons_per_atom": 2.2, "centre_eV": -2.72, "lower_mark_eV": -7.2, "upper_mark_eV": -0.5}, "La 4f": {"electrons_per_atom": 0.2, "centre_eV": -1.58, "lower_mark_eV": -4.8, "upper_mark_eV": -0.2}, "Ni 3d": {"electrons_per_atom": 8.9, "centre_eV": -2.3, "lower_mark_eV": -3.5, "upper_mark_eV": -1.2}, "Cu 3d": {"electrons_per_atom": 9.6, "centre_eV": -4.03, "lower_mark_eV": -4.9, "upper_mark_eV": -3.0}, "Ga 4s": {"electrons_per_atom": 1.1, "centre_eV": -6.7, "lower_mark_eV": -10.3, "upper_mark_eV": -2.4}, "Ga 4p": {"electrons_per_atom": 2.1, "centre_eV": -3.82, "lower_mark_eV": -8.7, "upper_mark_eV": -0.9}}, "states_at_the_fermi_level_per_eV_per_atom": 0.38, "mean_states_per_eV_per_atom_in_ranges_from_the_fermi_level": {"−1.5 to 0 eV": 0.41, "−0.3 to 0 eV": 0.35, "0 to 0.3 eV": 0.34, "0 to 1.5 eV": 0.34}, "shares_at_the_fermi_level_percent": {"Ga 4p": 41, "La 5d": 20, "Ni 3d": 14, "Ga 4s": 12, "Cu 3d": 5, "La 4f": 4, "the rest": 5}, "states_at_the_fermi_level_per_eV_per_atom_of_its_element": {"La 5d": 0.6, "La 4f": 0.13, "Ni 3d": 0.43, "Cu 3d": 0.14, "Ga 4s": 0.071, "Ga 4p": 0.24}}, "structure": {"cell": {"a": 4.042, "b": 6.961, "c": 9.719}, "sites": [["La", "2a", 0, 0, 0], ["Ni", "2b", 0, 0.5, 0.2345], ["Cu", "2b", 0, 0.5, 0.7582], ["Ga", "2b", 0, 0.5, -0.0008], ["Ga", "4d", 0, 0.1862, 0.6543], ["Ga", "4d", 0, 0.1954, 0.3475]], "relaxed_in": "r²SCAN", "starting_structure": "a calculated one from the Open Quantum Materials Database"}, "ground_state": {"method": "r²SCAN", "program": "our DFT code", "energy_above_hull_meV_per_atom": 52, "magnetic_order": "none"}, "notes_on_the_results": {"notes": ["Within 1.5 eV of the Fermi level the density of states, per eV and atom and averaged over about 0.1 eV, is highest (0.68) at the lower end of that range. Within 1.5 eV of the Fermi level it is lowest (0.25) at +0.95 eV."]}, "run_times": {"this_property": ["Our DFT code, r²SCAN single point with density of states (8 atoms, 10×10×10 k-mesh, 19×19×19 k-mesh for the density of states): 1.7 min on 16 vCPUs (AMD EPYC)."]}}